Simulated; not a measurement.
{"formula": "LiInTeSe", "space_group": "I2_12_12_1", "property": "Bader charges", "method": {"name": "r²SCAN+rVV10, with Bader's analysis of the density", "program": "our DFT code", "known_error": "In our tests on over 100 crystals, our DFT code's and VASP's mean charges of an element differed by 0.01 e in the median, and by about 0.3 e at most, in perchlorates, where our DFT code's match a calculation with all the electrons."}, "notes": ["A Bader charge is not an oxidation state: in a salt it's usually smaller, and in an alloy it also counts how the atoms share the space.", "Our own script averages the atoms' charges, and gives any maximum of the density on a bond between two like atoms of a non-metal or metalloid to those atoms.", "The values leave out spin–orbit coupling.", "The remaining notes are on the crystal's structure and ground state.", "The gap in r²SCAN+rVV10 is typically 20 to 30% too narrow, by our tests.", "With spin–orbit coupling a gap in r²SCAN+rVV10 is usually too narrow, so it needn't be nearer the real one than the gap without."], "structure": {"cell": {"a": 6.11, "b": 6.318, "c": 12.053}, "sites": [["Li", "4c", 0, 0.25, 0.1033], ["In", "4c", 0, 0.25, 0.622], ["Te", "4a", 0.7751, 0, 0.25], ["Se", "4b", 0.25, 0.9927, 0]], "relaxed_in": "r²SCAN+rVV10", "starting_structure": "a calculated one, made by putting other elements into a structure from the Materials Project or the Crystallography Open Database and relaxing it with the learned potential PET-OMat"}, "values": {"mean_charges_e": {"Li": 0.88, "In": 1.0, "Te": -0.82, "Se": -1.05}, "mean_basin_volumes_Å3": {"Li": 3.9, "In": 22.7, "Te": 48.5, "Se": 41.2}}, "ground_state": {"method": "r²SCAN+rVV10", "program": "our DFT code", "energy_above_hull_meV_per_atom": 10, "magnetic_order": "none"}, "run_times": {"this_property": ["Our DFT code, r²SCAN+rVV10 single point with Bader charges (8 atoms, 180 k-points): 57 s on 4 vCPUs (Intel Xeon)."]}}